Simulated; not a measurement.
{"formula": "Tl2BiW3O12", "space_group": "R-3m", "property": "plasma frequency and Fermi velocity", "method": {"name": "r²SCAN", "program": "The DFT code and BoltzTraP2 26.3.1", "known_error": "In our tests on 28 metals, its plasma frequencies missed the measured ones by 13% in the median and were mostly too high, most of all in the magnets Fe and FeSn, at 1.7 and 2.6 times the measured."}, "notes": ["BoltzTraP2 interpolated the bands from 198 irreducible k-points. The sums over the Fermi surface are at 300 K, without spin–orbit coupling. The plasma frequency is Drude's, unscreened. All electrons are taken to have one mean free path λ, which isn't calculated. Correlations that make electrons heavier are left out.", "These are the figures of the magnetic order that is given, and can change much with that order.", "The remaining notes are on the crystal's structure and ground state.", "Without a U, r²SCAN can turn an insulating oxide or halide with moments into a metal.", "r²SCAN can give a metal moments that are too large, or that the real one lacks, and can choose the wrong order."], "caution": "The crystal's structure or ground state is in some doubt; see the notes after the results.", "structure": {"cell": {"a": 7.366, "c": 18.517}, "sites": [["Tl", "6c", 0, 0, 0.346], ["Bi", "3a", 0, 0, 0], ["W", "9d", 0.5, 0, 0.5], ["O", "18h", 0.1201, 0.8799, 0.1772], ["O", "18h", 0.147, 0.853, 0.9348]], "relaxed_in": "r²SCAN", "starting_structure": "a calculated one from the Alexandria database"}, "values": {"plasma_frequency_eV": 0.75, "rms_fermi_velocity_1e5_m_per_s": 1.4, "resistivity_times_mean_free_path_1e-16_ohm_m2": 135, "lowest_plasma_frequency_eV": 0.64, "highest_plasma_frequency_eV": 0.8, "resistivity_times_mean_free_path_along_best_axis_1e-16_ohm_m2": 121, "resistivity_times_mean_free_path_along_worst_axis_1e-16_ohm_m2": 178, "spin_polarisation_of_current_percent": 17}, "ground_state": {"method": "r²SCAN", "program": "dft", "energy_above_hull_meV_per_atom": 92, "magnetic_order": "ferromagnetic", "kind_of_order_is_decided_in_this_method": false}, "notes_on_the_results": {"notes": ["The plasma frequency is 0.80 eV in the ab plane and 0.64 along c, with a root mean square of 0.75.", "The resistivity times λ is 121 × 10⁻¹⁶ Ω m² in the ab plane and 178 along c, with a harmonic mean of 135.", "The mean plasma frequency is 0.57 eV for the majority spin and 0.48 eV for the minority spin, which add in squares. In these sums the two spins have 0.05 and 0.13 states per eV and atom, with root-mean-square velocities of 2.07 and 1.05 × 10⁵ m/s. With one relaxation time, the current's spin polarisation is 17%, in favour of the majority spin.", "The remaining notes are on the crystal's structure and ground state.", "The magnetic order is undecided, since the lowest states are too close to rank with confidence.", "The ground state's Fermi level lies about 0.4 eV above a gap of about 1.0 eV, with 1 electron between them for every 18 atoms, and about 0.7 eV below a gap of about 0.9 eV, with 1 hole between them for every 18 atoms."]}, "run_times": {"this_property": ["r²SCAN single point with band energies, 5 runs (18 atoms, 7×7×7 k-mesh, spin-polarised): from 11 s (bands at 40 k-points) to 38 s (bands at 320 k-points) on 16 vCPUs (AMD EPYC), summing to 1.8 min.", "BoltzTraP2, band interpolation and Boltzmann transport, 3 runs (18 atoms, 2 bands): from 2 s (40 irreducible k-points) to 3 s (198 irreducible k-points) on 4 vCPUs (Intel Xeon), summing to 7 s.", "Together these used 29 vCPU-minutes."]}}